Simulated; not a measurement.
{"formula": "Ni(NO3)2", "space_group": "Pa-3", "property": "dielectric response", "method": {"name": "r²SCAN+U (U = 2.4 eV on Ni) finite displacements for the vibrations and the Born charges, by forces and Berry phases, and HSE06 perturbation theory for the electronic permittivity, at 0 K, in its magnetic order", "program": "dft", "known_error": "In our tests of this method on magnetic insulators in which HSE06 gave a value, most of them with a U, the electronic permittivity was typically 5% from the measured one (12 crystals, whose mean errors reached 10%), and the static one typically 7% (15, many measured at room temperature, whose mean errors reached 21%)."}, "notes": ["Perturbation theory here doesn't take r²SCAN with spin, so the electronic permittivity is HSE06's, on the same structure.", "The indices and the reflectance, at normal incidence, hold well below the gap and above the vibrations, and the polarisability is by Clausius and Mossotti's relation.", "Tensors have x along a and y in the plane of a and b, and a Born tensor is that of the atom at its site's listed position, with a row for each direction of the field.", "The listed frequencies are harmonic, at Γ and transverse, with each degenerate set given once. Stability away from Γ wasn't calculated.", "The remaining notes are on the crystal's structure and ground state.", "In our tests on oxides of divalent Mn or Ni, the gap in r²SCAN with a U was mostly too narrow, by up to 1.8 eV.", "r²SCAN+U can choose the wrong magnetic order, or give one to a crystal that really has none."], "caution": "The crystal's structure or ground state is in some doubt; see the notes after the results.", "values": {"static_permittivity": 4.77, "electronic_permittivity": 2.79, "ionic_permittivity": 1.98, "refractive_index": 1.67, "principal_refractive_indices": [1.67, 1.67, 1.67], "birefringence": 0.0, "reflectance_below_the_gap": 0.063, "electronic_polarisability_Å3_per_formula_unit": 9.06, "static_permittivity_tensor": [[4.77, 0, 0], [0, 4.77, 0], [0, 0, 4.77]], "electronic_permittivity_tensor": [[2.79, 0, 0], [0, 2.79, 0], [0, 0, 2.79]], "born_charges_e": [{"site": "Ni", "mean": 2.34, "tensor": [[2.34, -0.03, -0.26], [-0.26, 2.34, -0.03], [-0.03, -0.26, 2.34]]}, {"site": "N", "mean": 2.2, "tensor": [[2.2, -0.49, -1.43], [-1.43, 2.2, -0.49], [-0.49, -1.43, 2.2]]}, {"site": "O", "mean": -1.12, "tensor": [[-1.26, -0.76, -0.13], [-1.07, -1.49, 0.22], [0.12, 0.44, -0.62]]}], "infrared_active_frequencies_cm-1": [112, 164, 180, 190, 230, 262, 284, 334, 771, 778, 784, 1107, 1378, 1435], "permittivity_that_each_adds": [0.13, 0.02, 0.03, 0.38, 0.04, 0.82, 0.1, 0.0, 0.0, 0.0, 0.01, 0.0, 0.43, 0.0], "other_optical_frequencies_cm-1": [104, 122, 122, 131, 158, 162, 172, 180, 208, 214, 232, 243, 244, 287, 303, 368, 763, 765, 767, 770, 785, 786, 787, 1105, 1117, 1118, 1373, 1412, 1427, 1481], "highest_polar_longitudinal_frequency_cm-1": 1483}, "structure": {"cell": {"a": 7.409}, "sites": [["Ni", "4a", 0, 0, 0], ["N", "8c", 0.322, 0.322, 0.322], ["O", "24d", 0.0572, 0.7046, 0.3179]], "relaxed_in": "r²SCAN+U (U = 2.4 eV on Ni)", "starting_structure": "a calculated one from the Open Quantum Materials Database"}, "ground_state": {"method": "r²SCAN+U", "program": "dft", "energy_above_hull_meV_per_atom": 0, "magnetic_order": "ferromagnetic", "kind_of_order_is_decided_in_this_method": false}, "notes_on_the_results": {"notes": ["Of the 1.98 that the ions add to the mean permittivity, 0.82 comes from the vibration at 262 cm⁻¹ (kinetic energy 47% O, 41% Ni and 12% N), 0.43 from that at 1378 cm⁻¹ (72% N and 28% O) and 0.38 from that at 190 cm⁻¹ (60% O, 28% Ni and 11% N). The lowest vibration that adds 0.1 or more is at 112 cm⁻¹ (63% O and 29% Ni), and adds 0.13. The polar vibrations' mean frequency, weighted by what each adds and taken over inverse squares, is 230 cm⁻¹.", "The lowest optical vibration's kinetic energy is 55% O and 38% Ni, and the highest one's 69% N and 31% O.", "The structure's symmetry forbids piezoelectricity.", "For comparison, the crystal was relaxed again and calculated wholly in PBEsol, with a U of 6.2 eV on Ni. Its volume there is 0.2% larger. Its gap on the k-mesh is then 3.45 eV. That gives a mean electronic permittivity of 2.99 and a static one of 5.11, with the lowest vibration at 102 cm⁻¹. That relaxation, and any run in PBEsol with phonons or Berry phases, count in this record's times, but not in its values.", "The remaining notes are on the crystal's structure and ground state.", "The magnetic order is undecided, since the lowest states are too close to rank with confidence.", "The gap depends on the order: in r²SCAN+U and on the same k-points, another state, with opposed spins and no net moment, has a gap that is 0.08 eV wider."]}, "run_times": {"this_property": ["r²SCAN+U finite-difference Γ-point phonons with their ground state (36 atoms, 3×3×3 k-mesh, spin-polarised): 2.6 min on 16 vCPUs (AMD EPYC).", "r²SCAN+U single point with Berry-phase polarisation (36 atoms, 3×3×3 k-mesh, spin-polarised): 28 s on 4 vCPUs (Intel Xeon).", "r²SCAN+U single point with Berry-phase polarisation, 9 runs (36 atoms, 3×3×3 k-mesh, spin-polarised): 21 to 53 s each on 16 vCPUs (Intel Xeon), summing to 4.5 min.", "HSE06 single point (36 atoms, 2×2×2 k-mesh, spin-polarised): 26 s on 16 vCPUs (Intel Xeon).", "HSE06 DFPT permittivity and Born charges with their ground state (36 atoms, 2×2×2 k-mesh, further k-points of its own for the field's response, spin-polarised): 2.4 min on 32 vCPUs (Intel Xeon).", "PBEsol+U single point (36 atoms, 3×3×3 k-mesh, spin-polarised): 21 s on 4 vCPUs (Intel Xeon).", "PBEsol+U single point (36 atoms, 5×5×5 k-mesh, spin-polarised): 15 s on 16 vCPUs (Intel Xeon).", "PBEsol+U relaxation (36 atoms, 3×3×3 k-mesh, spin-polarised, 4 steps): 11 s on 16 vCPUs (Intel Xeon).", "PBEsol+U single point with band energies, 2 runs (36 atoms, 5×5×5 k-mesh, spin-polarised): 10 s (bands at 9 k-points) and 18 s (bands at 16 k-points) on 16 vCPUs (Intel Xeon).", "PBEsol+U DFPT Γ-point phonons, permittivity and Born charges with their ground state (36 atoms, 3×3×3 k-mesh, further k-points of its own for the field's response, spin-polarised): 1.7 min on 16 vCPUs (Intel Xeon).", "Together these used 4.0 vCPU-hours."]}}